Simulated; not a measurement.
{"formula": "C4H11B10ClNO3Re", "space_group": "P1", "property": "Bader charges", "method": {"name": "r²SCAN+rVV10, with Bader's analysis of the density", "program": "our DFT code", "known_error": "In our tests on over 100 crystals, our DFT code's and VASP's mean charges of an element differed by 0.01 e in the median, and by about 0.3 e at most, in perchlorates, where our DFT code's match a calculation with all the electrons."}, "notes": ["Sites are numbered by element in the order of the structure's list, and are given only where an element's atoms differ by 0.05 e or more.", "A Bader charge is not an oxidation state: in a salt it's usually smaller, and in an alloy it also counts how the atoms share the space.", "Our own script averages the atoms' charges, and gives any maximum of the density on a bond between two like atoms of a non-metal or metalloid to those atoms.", "The values leave out spin–orbit coupling.", "The remaining notes are on the crystal's structure and ground state.", "In a crystal of molecules, the gap in r²SCAN+rVV10 was typically 35 to 45% narrower than by G₀W₀ in our tests."], "structure": {"cell": {"a": 7.066, "b": 7.111, "c": 14.266, "alpha": 86.63, "beta": 86.98, "gamma": 67.46}, "sites": [["N", "1a", 0.0014, -0.0057, 0.0026], ["N", "1a", 0.4132, 0.7526, 0.5365], ["H", "1a", 0.0035, 0.6738, 0.7171], ["H", "1a", 0.0386, 0.9885, 0.6525], ["H", "1a", 0.151, 0.8545, 0.8436], ["H", "1a", 0.1344, 0.0816, 0.2658], ["H", "1a", 0.1957, 0.3467, 0.5977], ["H", "1a", 0.266, 0.5034, 0.9117], ["H", "1a", 0.2608, 0.6948, 0.3224], ["H", "1a", 0.3184, 0.8146, 0.1387], ["H", "1a", 0.3717, 0.2724, 0.3064], ["H", "1a", 0.456, 0.9432, 0.7119], ["H", "1a", 0.4536, 0.3553, 0.7477], ["H", "1a", 0.5656, 0.4197, 0.2255], ["H", "1a", 0.5636, 0.1028, 0.1472], ["H", "1a", 0.6105, 0.4704, 0.4212], ["H", "1a", 0.6208, 0.5417, 0.8157], ["H", "1a", 0.7582, 0.1206, 0.3495], ["H", "1a", 0.764, 0.6864, 0.1044], ["H", "1a", 0.7673, 0.1398, 0.7926], ["H", "1a", 0.7635, 0.4166, 0.6474], ["H", "1a", 0.8673, 0.6746, 0.8952], ["H", "1a", 0.9846, 0.8272, 0.2334], ["H", "1a", 0.9659, 0.4205, 0.2835], ["Re", "1a", 0.4371, 0.9153, 0.4382], ["Re", "1a", 0.9769, 0.2365, 0.9467], ["B", "1a", 0.0331, 0.5094, 0.7516], ["B", "1a", 0.0641, 0.1021, 0.7033], ["B", "1a", 0.1298, 0.0253, 0.8224], ["B", "1a", 0.1554, 0.3009, 0.6752], ["B", "1a", 0.179, 0.4223, 0.8703], ["B", "1a", 0.2965, 0.145, 0.8579], ["B", "1a", 0.3066, 0.0764, 0.7409], ["B", "1a", 0.3082, 0.3128, 0.7646], ["B", "1a", 0.3104, 0.9929, 0.2814], ["B", "1a", 0.4353, 0.8025, 0.1974], ["B", "1a", 0.5706, 0.984, 0.2102], ["B", "1a", 0.584, 0.5688, 0.2485], ["B", "1a", 0.6109, 0.6062, 0.3688], ["B", "1a", 0.676, 0.0108, 0.3304], ["B", "1a", 0.6988, 0.7197, 0.1827], ["B", "1a", 0.7789, 0.7428, 0.3747], ["B", "1a", 0.8006, 0.4481, 0.8148], ["B", "1a", 0.8166, 0.5724, 0.2845], ["B", "1a", 0.8286, 0.8096, 0.258], ["B", "1a", 0.898, 0.3548, 0.7011], ["C", "1a", 0.0949, 0.3124, 0.0524], ["C", "1a", 0.1485, 0.1056, 0.4591], ["C", "1a", 0.3913, 0.7385, 0.3093], ["C", "1a", 0.4449, 0.1076, 0.3096], ["C", "1a", 0.5427, 0.0664, 0.5174], ["C", "1a", 0.6955, 0.3805, 0.9999], ["C", "1a", 0.8916, 0.1939, 0.7913], ["C", "1a", 0.9429, 0.5255, 0.8663], ["O", "1a", 0.0214, 0.8345, 0.033], ["O", "1a", 0.1717, 0.3567, 0.1106], ["O", "1a", 0.3945, 0.646, 0.5967], ["O", "1a", 0.5331, 0.4636, 0.0283], ["O", "1a", 0.6177, 0.147, 0.5604], ["O", "1a", 0.981, 0.2088, 0.469], ["Cl", "1a", 0.5214, 0.0085, 0.9289], ["Cl", "1a", 0.9803, 0.6786, 0.4605]], "relaxed_in": "r²SCAN+rVV10", "starting_structure": "a measured one from the Crystallography Open Database"}, "values": {"mean_charges_e": {"N": 0.06, "H": -0.47, "Re": 1.47, "B": 0.89, "C": -0.47, "O": -0.88, "Cl": -0.73}, "charges_of_unlike_sites_e": {"H1": -0.6, "H2": -0.6, "H3": -0.6, "H4": -0.61, "H5": -0.6, "H6": -0.61, "H7": 0.13, "H8": -0.59, "H9": 0.11, "H10": -0.6, "H11": -0.59, "H12": -0.6, "H13": -0.61, "H14": -0.6, "H15": -0.6, "H16": -0.6, "H17": -0.6, "H18": 0.14, "H19": -0.58, "H20": 0.12, "H21": -0.59, "H22": -0.6, "B1": 1.08, "B2": 0.98, "B3": 0.93, "B4": 0.59, "B5": 1.21, "B6": 0.35, "B7": 0.62, "B8": 0.54, "B9": 1.72, "B10": 0.88, "B11": 1.06, "B12": 0.98, "B13": 0.93, "B14": 1.21, "B15": 0.59, "B16": 0.37, "B17": 1.7, "B18": 0.63, "B19": 0.52, "B20": 0.88, "C1": 1.0, "C2": 1.01, "C3": -1.95, "C4": -1.97, "C5": 1.01, "C6": 1.01, "C7": -1.92, "C8": -1.99, "O1": -0.37, "O2": -1.14, "O3": -0.35, "O4": -1.15, "O5": -1.14, "O6": -1.14}, "mean_basin_volumes_Å3": {"N": 11.7, "H": 10.0, "Re": 13.5, "B": 5.5, "C": 11.2, "O": 18.0, "Cl": 32.9}}, "ground_state": {"method": "r²SCAN+rVV10", "program": "our DFT code", "energy_above_hull_meV_per_atom": 498, "magnetic_order": "none"}, "notes_on_the_results": {"notes": ["The basins leave out 2% of the cell, where the density is under 0.001 electrons per bohr³."]}, "run_times": {"this_property": ["Our DFT code, r²SCAN+rVV10 single point with Bader charges (62 atoms, 72 k-points): 2.3 min on 16 vCPUs (Intel Xeon)."]}}